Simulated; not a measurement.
{"formula": "TlAg2MoBr8", "space_group": "P-1", "property": "magnetic ordering temperature, exchange couplings and magnons", "method": {"name": "r²SCAN+U+rVV10 (U = 2.7 eV on Mo) fit to collinear orders' energies, with a classical Monte Carlo", "program": "The DFT code and UppASD 6.0.2", "known_error": "On oxides and fluorides with a U it was mostly too low, and came within a quarter of the measured ordering temperature for 7 of 9 in our first test but only 1 of 11 in a second, where it gave 0.1 to 2 times the measured one, and it was far too high for a ferromagnetic iodide."}, "notes": ["The couplings are from the energies of collinear orders, with the relaxed crystal held. 14 runs were made, in cells of up to 24 atoms. The k-meshes have 30 to 36 points.", "The magnons are from linear spin-wave theory without anisotropy.", "The Curie–Weiss temperature is much rougher than an ordering temperature, and can have the wrong sign where couplings compete.", "A coupling's neighbours are the number of such pairs that an atom of its first site has, on average.", "With the same couplings, quantum spins S would have mean-field and Curie–Weiss temperatures (S + 1)/S times as large as these classical ones.", "With a U the couplings and magnons may still be too strong. Classical spins order too low, which can hide that in the temperature.", "The values leave out spin–orbit coupling.", "The remaining notes are on the crystal's structure and ground state.", "r²SCAN+U+rVV10 can choose the wrong magnetic order, or give one to a crystal that really has none."], "caution": "Some of these results are doubtful; see the notes after them.", "values": {"neel_temperature_K": 10, "mean_field_temperature_K": 15, "curie_weiss_temperature_K": -7.8, "model_keeps_the_order": true, "magnon_bandwidth_meV": 3.1, "fastest_magnon_speed_km_per_s": 1.6, "slowest_magnon_speed_km_per_s": 0.95, "mean_spins_with_what_they_induce_μB": {"Mo": 3.0}, "chief_couplings": [{"pair": "Mo–Mo", "distance_Å": 6.57, "neighbours": 2, "spins": "parallel", "J_meV": 0.45}, {"pair": "Mo–Mo", "distance_Å": 6.98, "neighbours": 2, "spins": "opposed", "J_meV": -0.89}, {"pair": "Mo–Mo", "distance_Å": 8.0, "neighbours": 2, "spins": "opposed", "J_meV": -0.57}]}, "structure": {"cell": {"a": 6.981, "b": 6.574, "c": 7.999, "alpha": 72.05, "beta": 89.94, "gamma": 79}, "sites": [["Tl", "1a", 0, 0, 0], ["Ag", "2i", 0.498, 0.0065, 0.254], ["Mo", "1b", 0, 0, 0.5], ["Br", "2i", 0.1042, 0.2564, 0.2037], ["Br", "2i", 0.1094, 0.2493, 0.6696], ["Br", "2i", 0.3487, 0.7504, 0.5607], ["Br", "2i", 0.3605, 0.7516, 0.0645]], "relaxed_in": "r²SCAN+U+rVV10 (U = 2.7 eV on Mo)", "starting_structure": "a calculated one from the Alexandria database"}, "ground_state": {"method": "r²SCAN+U+rVV10", "program": "dft", "energy_above_hull_meV_per_atom": 9, "magnetic_order": "antiferromagnetic"}, "notes_on_the_results": {"notes": ["They are fitted to E = −Σ J e·e over pairs of unit vectors, so a positive J favours parallel spins. There are 5 couplings, out to 8.6 Å, which take in those of longer bonds. Of the couplings, 2 are too small to tell from none, and taken as none. The fit misses the energies by 0.16 meV per spin, where those energies span 3.7 meV per spin. So large a misfit could hide weak couplings that matter, so the results are rough.", "All of one atom's couplings add up to: Mo +3.81 meV. In such a sum each counts as positive where it favours this order. In the model, parallel spins lie 2.9 meV per spin above this order, with the structure held.", "In the model this order is stable against every small turn, so no spiral, canting or other order lies lower.", "The remaining notes are on the crystal's structure and ground state.", "The crystal's relaxation moved far from the starting structure.", "The gap in r²SCAN+U+rVV10 may be too narrow, but a U on Mo or W can also open a gap in a crystal that is really a metal."]}, "run_times": {"this_property": ["r²SCAN+U+rVV10 single point, 14 runs (24 atoms, spin-polarised): from 9 s to 56 s (both of those: 36 k-points) on 16 vCPUs, summing to 8.1 min.", "UppASD, classical Heisenberg Monte Carlo temperature scan with the model's ground state and spin waves (2 spins and 6 couplings per cell, supercells of some thousands of spins): 14 s on 16 vCPUs (Intel Xeon).", "Together these used 2.2 vCPU-hours."]}}